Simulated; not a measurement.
{"formula": "KVO2(SeO4)·H2O", "space_group": "P2_1/c", "property": "orbital make-up of the electronic states", "method": {"name": "r²SCAN, with Löwdin's projections of the states", "program": "our DFT code", "known_error": "In our tests on 61 crystals, our DFT code and VASP agreed within 0.05 eV on a centre and 1 point on a share nine times in ten, but another choice of orbitals often changes a share by 10 to 60% of itself, and typically moves a centre by 0.1 eV, or by 0.3 for an early metal's d and 0.7 for a metal's p."}, "notes": ["Our DFT code projects the states on free atoms' orbitals, made orthogonal by Löwdin's method, and our own script averages over energy, so counts and shares are approximate.", "A shell's centre is the mean energy of the middle 80% of its filled states, over all its element's atoms, and its marks are the means around their 10% and 90% points. Its count includes its share of the bonds, so a formally empty shell has one too.", "What a shell has below the lowest energy that is counted, as in the 2s bands of N, O and F, is left out, so its count can be short.", "Energies are from the valence-band top, and states are counted down to −12 eV, or −17 for K 3p. A shell may have gaps between its marks, so its centre is a mean and needn't be a level. Weight in a distant band can pull a mark far out, and the centre too.", "The shares of the highest filled and the lowest empty state are means over any states that are degenerate with them. Those within 0.3 eV can differ, since a flatter band nearby can outweigh that state.", "The rest of the states lies in shells that aren't named, such as most elements' outer s, or in no orbital, as between the atoms. Most metals' empty p shells aren't projected on, so their neighbours' counts and shares take in part of that weight.", "These states are calculated without spin–orbit coupling, which would split Se 4p.", "The remaining notes are on the crystal's structure and ground state.", "In a chromate or an alkali metal's vanadate, the gap in r²SCAN can be too wide, as four were by 15 to 23% in our tests."], "structure": {"cell": {"a": 7.375, "b": 10.554, "c": 10.266, "beta": 131.83}, "sites": [["K", "4e", 0.1652, 0.0718, 0.2425], ["V", "4e", 0.4205, 0.0889, 0.7526], ["H", "4e", 0.0582, 0.618, 0.0279], ["H", "4e", 0.0501, 0.6657, 0.8791], ["Se", "4e", 0.3999, 0.6978, 0.3616], ["O", "4e", 0.0462, 0.1571, 0.587], ["O", "4e", 0.1885, 0.7024, 0.8002], ["O", "4e", 0.2587, 0.5588, 0.268], ["O", "4e", 0.3017, 0.5485, 0.582], ["O", "4e", 0.3705, 0.0374, 0.5825], ["O", "4e", 0.3807, 0.1866, 0.9259], ["O", "4e", 0.4816, 0.2319, 0.2273]], "relaxed_in": "r²SCAN", "starting_structure": "a calculated one from the Materials Project"}, "values": {"filled_shells": {"K 3p": {"electrons_per_atom": 6.0, "centre_eV": -10.5, "lower_mark_eV": -10.6, "upper_mark_eV": -10.4}, "V 3d": {"electrons_per_atom": 2.9, "centre_eV": -2.59, "lower_mark_eV": -4.7, "upper_mark_eV": -1.2}, "H 1s": {"electrons_per_atom": 0.4, "centre_eV": -6.89, "lower_mark_eV": -7.8, "upper_mark_eV": -4.1}, "Se 4p": {"electrons_per_atom": 1.4, "centre_eV": -5.63, "lower_mark_eV": -6.4, "upper_mark_eV": -3.4}, "O 2p": {"electrons_per_atom": 4.8, "centre_eV": -2.36, "lower_mark_eV": -6.2, "upper_mark_eV": -0.6}}, "shares_within_0.3_eV_of_the_valence_band_top_percent": {"O 2p": 98, "the rest": 1}, "shares_within_0.3_eV_of_the_conduction_band_bottom_percent": {"V 3d": 66, "O 2p": 25, "Se 4p": 1, "the rest": 8}, "shares_of_the_highest_filled_state_percent": {"O 2p": 99, "the rest": 1}, "shares_of_the_lowest_empty_state_percent": {"V 3d": 64, "O 2p": 24, "H 1s": 1, "Se 4p": 1, "the rest": 11}}, "ground_state": {"method": "r²SCAN", "program": "our DFT code", "energy_above_hull_meV_per_atom": 8, "magnetic_order": "none"}, "notes_on_the_results": {"notes": ["The highest energy at which K 3p holds most of the states is −10.40 eV, and the next band begins 0.25 eV above that."]}, "run_times": {"this_property": ["Our DFT code, r²SCAN single point with density of states (48 atoms, 48 k-points, 384-point k-mesh for the density of states): 2.4 min on 16 vCPUs (AMD EPYC)."]}}